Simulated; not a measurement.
{"formula": "BaAgSeF", "space_group": "P4/nmm", "property": "point defect", "of": {"defect": "Ag on Ba's site"}, "method": {"name": "HSE06 supercell at one k-point, with the atoms held where r²SCAN left them after a search in PBEsol, and corrected for its size", "program": "VASP 6.6.1, with our DFT code for the band gap and the permittivities, and pydefect 0.10.1 for the correction"}, "notes": ["Charges from +1 to −3 were calculated, in a supercell of 48 atoms whose images lie 9.7 Å apart. There, at one mean-value k-point, away from Γ, VASP relaxed 14 defect structures with PBEsol, and then, with r²SCAN, the best at each charge that the defect held. A relaxation stops, often at its first step in the second functional, once it is predicted to gain under 4 meV more in the first or 8 meV in the second, and that gain is counted. One that runs out of steps may have up to 50 meV left. The size correction (after Kumagai and Oba) uses a static permittivity of 12.7 to 14.8 by axis.", "Where Ag has a partly filled d or f shell, its levels are less sure, since its structures and spins come from semilocal functionals, and a hybrid too can misplace such a shell.", "Only the nearest neighbours are listed, so longer bonds may be left out.", "A shallow level's depth isn't the hybrid's own, since the model takes its mass and permittivity from the study in r²SCAN.", "The remaining notes are on the crystal's structure and ground state.", "r²SCAN puts Cu's and Ag's filled d levels too high, so such a compound's gap is typically 0.6 to 1.1 eV too narrow, and can close."], "caution": "Some of these results are doubtful; see the notes after them.", "values": {"host_band_gap_eV": 2.27, "stable_charges": [0, -1], "transition_levels": [{"charges": "0/-1", "above_valence_band_eV": 0.07, "below_conduction_band_eV": 2.19, "kind": "shallow acceptor"}]}, "structure": {"origin_choice": 2, "cell": {"a": 4.354, "c": 9.489}, "sites": [["Ag", "2a", 0.75, 0.25, 0], ["Ba", "2c", 0.25, 0.25, 0.3411], ["Se", "2c", 0.25, 0.25, 0.8185], ["F", "2b", 0.75, 0.25, 0.5]], "relaxed_in": "r²SCAN", "starting_structure": "a calculated one from the Materials Project"}, "ground_state": {"method": "r²SCAN", "program": "our DFT code", "energy_above_hull_meV_per_atom": 0, "magnetic_order": "none"}, "notes_on_the_results": {"notes": ["VASP then ran HSE06 on three of the defect's structures and on the perfect cell, with the atoms held. Those are the states that were stable in r²SCAN or might become so, with any other spin that lay lowest in PBEsol but that neither of the two could hold, and the hybrid hasn't tested any other charge. The valence-band top is the perfect cell's highest level, moved by r²SCAN's step from its k-point to the true top, and the gap of 2.3 eV is HSE06's by our DFT code.", "As the Fermi level rises through the gap, the defect's charge goes from 0 to −1. (0/−1) is shallow: no deeper state of its hole was found, and a hydrogen-like model with a calculated band mass of 1.1 free-electron masses binds it by roughly 0.075 eV. No positive state was found to be stable in the gap.", "Counting from the valence-band top, the study from r²SCAN's energies, in the same gap, has (0/−1) shallow, about 0.075 eV from the valence-band top by a hydrogen-like model.", "At a charge of −1, it has 4 Ag at 2.89 to 2.94 Å and 5 Se at 2.93 to 3.53 Å, where Ba had 4 F at 2.65 Å and 4 Se at 3.43 Å (of which 4 F are now 3.81 to 4.00 Å away), and lies 1.4 Å off the site.", "In HSE06 some of the charge is in a band at a charge of 0, so that state is left out.", "These further numbers aren't settled. A state at a charge of 0 isn't counted, since some of the charge is in a band. If it is counted, then by HSE06's own states, at 0, −1 and −2, (0/−1) lies 0.16 eV above the valence-band top. The energy of so spread a hole depends on the cell. At its one k-point, the perfect crystal's highest filled level lies 0.12 eV below the valence-band top, and the hole gains up to 0.12 eV by exchange with itself."], "on_the_method": {"known_error": "This sort of defect wasn't checked systematically, but donors' levels deeper than 0.1 eV were 0.3 eV from measured ones on average, and anion vacancies' 0.5 eV."}}, "run_times": {"this_property": ["Our DFT code, r²SCAN single point (8 atoms, 64 k-points): 11 s on 4 vCPUs (AMD EPYC).", "Our DFT code, HSE06 single point (8 atoms, 64 k-points): 13 s on 16 vCPUs (AMD EPYC).", "Our DFT code, r²SCAN single point with band energies (8 atoms, 147 k-points, bands at 4 k-points): 11 s on 4 vCPUs (AMD EPYC).", "Our DFT code, r²SCAN DFPT Γ-point phonons, permittivity and Born charges with their ground state (8 atoms, 72 k-points, further k-points of its own for the field's response): 31 s on 16 vCPUs (AMD EPYC).", "pydefect, finite-size charge corrections, 17 runs: 1 to 6 s each on 4 vCPUs, summing to 44 s.", "Its runs, timed or not, include those on the perfect crystal, and the semilocal search for the defect's structures."]}}